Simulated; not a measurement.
{"formula": "BaRh2Si2", "space_group": "P2_1/c", "property": "Bader charges", "method": {"name": "r²SCAN, with Bader's analysis of the density", "program": "our DFT code", "known_error": "In our tests on over 100 crystals, our DFT code's and VASP's mean charges of an element differed by 0.01 e in the median, and by about 0.3 e at most, in perchlorates, where our DFT code's match a calculation with all the electrons."}, "notes": ["Sites are numbered by element in the order of the structure's list, and are given only where an element's atoms differ by 0.05 e or more.", "A Bader charge is not an oxidation state: in a salt it's usually smaller, and in an alloy it also counts how the atoms share the space.", "Our own script averages the atoms' charges, and gives any maximum of the density on a bond between two like atoms of a non-metal or metalloid to those atoms.", "Electrons between the atoms, as in an electride, count as an atom's unless the density has a maximum there."], "caution": "The crystal's structure or ground state is in some doubt; see the notes after the results.", "structure": {"cell": {"a": 7.927, "b": 6.72, "c": 7.679, "beta": 91.36}, "sites": [["Ba", "4e", 0.2358, 0.1152, 0.4953], ["Rh", "4e", 0.1391, 0.668, 0.6717], ["Rh", "4e", 0.3785, 0.6032, 0.386], ["Si", "4e", 0.0749, 0.5781, 0.3731], ["Si", "4e", 0.4358, 0.6507, 0.6847]], "relaxed_in": "r²SCAN", "starting_structure": "a calculated one from the Materials Project"}, "values": {"mean_charges_e": {"Ba": 1.31, "Rh": -1.18, "Si": 0.53}, "charges_of_unlike_sites_e": {"Si1": 0.44, "Si2": 0.61}, "mean_basin_volumes_Å3": {"Ba": 25.6, "Rh": 22.6, "Si": 15.8}}, "ground_state": {"method": "r²SCAN", "program": "our DFT code", "energy_above_hull_meV_per_atom": 0, "magnetic_order": "none"}, "notes_on_the_results": {"notes": ["The remaining notes are on the crystal's structure and ground state.", "Learned potentials relaxed some other structures of this formula and put them higher, and DFT didn't calculate them, so one may still be lower."]}, "run_times": {"this_property": ["Our DFT code, r²SCAN single point with Bader charges (20 atoms, 240 k-points): 18 s on 16 vCPUs (AMD EPYC)."]}}